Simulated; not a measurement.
{"formula": "Y3Pt2Ga9", "space_group": "Immm", "property": "optical response and colour of a metal", "method": {"name": "r²SCAN", "program": "dft", "known_error": "In our tests on 21 metals, its reflectance near 633 nm missed the measured one by 4 percentage points in the median, but by 19 to 28 in copper, TiN and AuAl₂, and in an earlier test by 38 in VN."}, "notes": ["The spectrum is that of independent particles, without local fields or spin–orbit coupling. The free electrons' damping isn't calculated, but taken as 0.1 eV. The transitions between bands are smeared by 0.1 eV, and their lifetimes, which would smooth peaks and dips, are left out.", "A reflectance is a flat surface's at normal incidence, and the colour is that of its mirror reflection in daylight. They and ε are means over polarisations. The film is free-standing and has that mean ε, and the sunlight is AM1.5G. The sphere is far smaller than the wavelength, and a value for a range is a mean over photon energy.", "The lowest plasmon is taken as the first energy at which ε₁ rises through zero with an ε₂ under 2, or under 5 if that zero is sharp. The strongest peak of energy loss can lie far higher. Over 8 eV ε₁ often grazes zero, so the plasmon can be many eV wide, and another zero could have counted. Its energy hasn't been tested against measurement."], "structure": {"cell": {"a": 4.184, "b": 9.99, "c": 12.248}, "sites": [["Y", "2a", 0, 0, 0], ["Y", "4i", 0, 0, 0.3233], ["Pt", "4h", 0, 0.2287, 0.5], ["Ga", "2d", 0.5, 0, 0.5], ["Ga", "8l", 0, 0.2794, 0.1292], ["Ga", "8l", 0, 0.3748, 0.3312]], "relaxed_in": "r²SCAN", "starting_structure": "a calculated one from the Materials Project"}, "values": {"unscreened_plasma_energy_of_free_electrons_eV": 4.03, "least_unscreened_plasma_energy_over_polarisations_eV": 2.77, "polarisation_of_plasmon_and_onset": "along a", "lowest_plasmon_eV": 14.75, "interband_onset_eV": null, "reflectance_percent": {"450 nm": 56, "550 nm": 56, "633 nm": 57, "650 nm": 57}, "permittivity_at_633_nm": {"ε1": 3.7, "ε2": 25}, "interband_ε2": {"0.5 eV": 35, "0.75 eV": 30, "1 eV": 33, "1.25 eV": 32, "1.5 eV": 28, "2 eV": 24, "3 eV": 18, "5 eV": 9.0}, "colour_CIELAB": {"L*": 80, "a*": 1, "b*": 0, "C*": 1}, "sunlight_absorbed_by_an_opaque_piece_percent": 42, "daylight_through_a_10_nm_film_percent": 18, "width_of_hyperbolic_range_eV": 0.0, "absorption_of_a_small_sphere_in_water_um2_per_um3": {"400 to 700 nm": 12, "700 to 1350 nm": 4.3}, "mean_interband_ε2_from_800_to_2500_nm": 31}, "ground_state": {"method": "r²SCAN", "program": "dft", "energy_above_hull_meV_per_atom": 11, "magnetic_order": "none"}, "notes_on_the_results": {"notes": ["The free electrons' plasma energy is 4.03 eV (4.6 along a, 4.4 along b and 2.8 along c). The plasmon is given for light polarised along a, where the crystal conducts best. That polarisation's ε₁ first rises through zero at 1.02 eV, but with an ε₂ of 24 that is too damped to count as a plasmon. The lowest zero that is sharp, or has little loss, is the plasmon at 14.75 eV.", "For light polarised along a, the ε₂ of the transitions between bands is already over 1 at 0.3 eV, the lowest energy that is looked at, so no onset is given. A clear window, in which it stays under 1 just above the plasmon, is looked for only where the plasmon lies under 5 eV.", "At 633 nm, by axis, ε is 6.3 + 24i along a, −7.2 + 20i along b and 12 + 30i along c. Depending on the polarisation, it reflects 53% along a, 61% along b and 56% along c, a contrast of 8 points.", "The absorption of a small sphere of it in water has no strong, clear peak between 0.5 and 5 eV, but rises to 59 μm² per μm³ by 5 eV. The sphere's plasmon needs ε₁ near −3.5 and a small ε₂.", "From 1.09 eV to 2.66 eV, ε₁ is negative for one polarisation and positive for another, and that is the widest of several such stretches. But to count as hyperbolic it has to be larger in size than ε₂ in both, and no such range is 0.05 eV wide. Within that stretch it comes nearest at 1.80 eV, where ε is 9.1 + 23i along a, −9.3 + 24i along b and 13 + 27i along c."]}, "run_times": {"this_property": ["r²SCAN single point with independent-particle optics (14 atoms, 288 k-points, 100 empty bands): 42 min on 4 vCPUs (AMD EPYC)."]}}